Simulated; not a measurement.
{"formula": "CoNiSi4", "space_group": "P4/mmm", "property": "phonon spectrum", "method": {"name": "harmonic phonons by finite displacements in r²SCAN", "program": "The DFT code for the forces and phonopy 4.13 for the interpolation, with our own scripts for the force constants and sums", "known_error": "In our tests on crystals that r²SCAN makes metals without moments, the entropy at 298 K was typically 2% from the measured one and at worst 13% too low (13 crystals), the highest optical frequency at Γ, without any longitudinal shift, typically 4% and at worst 14% (14), and the zone's boundary wasn't tested."}, "notes": ["The force constants are from frozen waves at 7 distinct wavevectors, on a superlattice that is at least 10 Å across.", "The electrons are smeared by 0.15 eV, which weakens any anomaly that comes from the Fermi surface.", "The sums over the modes are given whether or not the crystal survives to each temperature, and leave out anharmonicity, thermal expansion and the electrons' part.", "The k-points can move a metal's low modes far: in our tests a denser mesh raised one by half in one metal, and made a large imaginary one real in another.", "An instability that the Fermi surface causes between the calculated wavevectors could be missed, as could a weak one to a uniform strain.", "The Debye temperature is that of a Debye spectrum with the same mean frequency, and can lie far from the usual one, which rests on the sound waves.", "The dispersion's lines are in the reciprocal axes of the conventional cell, and run from Γ up to the wave that doubles the primitive cell. A point with * is interpolated, which is least sure for the lowest branches, and can make a real mode imaginary."], "structure": {"cell": {"a": 3.773, "c": 5.33}, "sites": [["Co", "1a", 0, 0, 0], ["Ni", "1d", 0.5, 0.5, 0.5], ["Si", "4i", 0, 0.5, 0.2458]], "relaxed_in": "r²SCAN", "starting_structure": "an ordered model of a disordered alloy, made by putting other elements into a structure from the Materials Project or the Crystallography Open Database and relaxing it with the learned potential PET-OMat"}, "values": {"has_imaginary_modes": false, "highest_frequency_cm-1": 441, "optical_frequencies_at_gamma_cm-1": [194, 194, 279, 279, 283, 294, 345, 345, 345, 348, 348, 353, 405, 405, 437], "frequencies_at_zone_boundary_cm-1": {"R": [100, 122, 126, 143, 302, 310, 314, 322, 329, 335, 362, 363, 367, 375, 377, 386, 386, 403], "Z": [127, 127, 139, 139, 202, 208, 307, 307, 310, 310, 315, 343, 378, 378, 391, 391, 413, 422], "X": [137, 140, 199, 206, 237, 272, 296, 301, 311, 332, 361, 367, 370, 372, 381, 384, 403, 411], "M": [194, 194, 194, 199, 271, 277, 279, 279, 290, 291, 300, 300, 395, 404, 404, 411, 432, 441], "A": [222, 234, 234, 238, 271, 276, 276, 278, 282, 299, 353, 353, 366, 366, 395, 410, 413, 419]}, "dispersion_cm-1": {"(ζ, 0, 0)": {"ζ = 0": [0, 0, 0, 194, 194, 279, 279, 283, 294, 345, 345, 345, 348, 348, 353, 405, 405, 437], "ζ = 1/8*": [40, 51, 86, 192, 216, 278, 282, 283, 302, 332, 341, 346, 348, 361, 366, 402, 403, 432], "ζ = 1/4*": [77, 103, 159, 183, 255, 266, 284, 293, 318, 324, 341, 344, 354, 372, 385, 396, 397, 420], "ζ = 3/8*": [109, 155, 164, 212, 241, 275, 290, 305, 308, 335, 347, 357, 362, 375, 389, 389, 402, 409], "ζ = 1/2": [137, 140, 199, 206, 237, 272, 296, 301, 311, 332, 361, 367, 370, 372, 381, 384, 403, 411]}, "(ζ, ζ, 0)": {"ζ = 0": [0, 0, 0, 194, 194, 279, 279, 283, 294, 345, 345, 345, 348, 348, 353, 405, 405, 437], "ζ = 1/8*": [69, 71, 111, 209, 217, 277, 278, 283, 312, 326, 327, 343, 367, 367, 369, 394, 405, 428], "ζ = 1/4*": [129, 132, 201, 227, 256, 257, 277, 284, 306, 307, 326, 357, 362, 383, 386, 400, 409, 424], "ζ = 3/8*": [176, 176, 208, 219, 273, 278, 281, 282, 285, 289, 302, 320, 386, 397, 403, 403, 423, 439], "ζ = 1/2": [194, 194, 194, 199, 271, 277, 279, 279, 290, 291, 300, 300, 395, 404, 404, 411, 432, 441]}, "(0, 0, ζ)": {"ζ = 0": [0, 0, 0, 194, 194, 279, 279, 283, 294, 345, 345, 345, 348, 348, 353, 405, 405, 437], "ζ = 1/8*": [37, 37, 58, 189, 189, 282, 282, 287, 287, 336, 336, 353, 353, 357, 357, 404, 404, 438], "ζ = 1/4*": [72, 72, 113, 176, 176, 268, 290, 290, 297, 326, 326, 350, 366, 366, 372, 399, 399, 438], "ζ = 3/8*": [104, 104, 157, 157, 162, 240, 299, 299, 309, 317, 317, 346, 374, 374, 394, 394, 395, 432], "ζ = 1/2": [127, 127, 139, 139, 202, 208, 307, 307, 310, 310, 315, 343, 378, 378, 391, 391, 413, 422]}}, "density_of_states": {"bin_width_cm-1": 25, "percent_of_modes": [0, 0, 0, 1, 3, 4, 5, 5, 4, 3, 4, 14, 12, 9, 11, 14, 10, 2]}, "mean_frequency_cm-1": 302, "mean_frequency_by_element_cm-1": {"Co": 264, "Ni": 239, "Si": 327}, "debye_temperature_of_the_mean_frequency_K": 579, "widest_gap_cm-1": 0, "zero_point_energy_meV_per_atom": 56.1, "vibrational_free_energy_meV_per_atom": {"50 K": 56, "100 K": 55, "200 K": 47, "298 K": 31, "600 K": -56, "1000 K": -229}, "vibrational_entropy_J_per_K_mol_atoms": {"50 K": 0.5, "100 K": 3.3, "200 K": 11.8, "298 K": 19.3, "600 K": 35.1, "1000 K": 47.5}, "isochoric_heat_capacity_J_per_K_mol_atoms": {"50 K": 1.6, "100 K": 7.4, "200 K": 16.9, "298 K": 20.8, "600 K": 23.8, "1000 K": 24.5}, "isochoric_specific_heat_at_298_K_J_per_g_K": 0.542, "mean_on_site_force_constant_N_per_m": {"Co": 274, "Ni": 225, "Si": 186}, "rms_displacement_along_one_axis_at_298_K_Å": {"Co": 0.059, "Ni": 0.063, "Si": 0.065}, "rms_displacement_along_one_axis_at_0_K_Å": {"Co": 0.036, "Ni": 0.038, "Si": 0.045}, "rms_displacement_by_axis_at_298_K_Å": {"Co": {"c": 0.061, "perpendicular to c": 0.058}, "Ni": {"c": 0.061, "perpendicular to c": 0.064}, "Si": {"c": 0.065, "perpendicular to c": 0.065}}}, "ground_state": {"method": "r²SCAN", "program": "dft", "energy_above_hull_meV_per_atom": 0, "magnetic_order": "none"}, "notes_on_the_results": {"notes": ["The zone's boundary is listed only where a wave doubles the cell. The softest mode there has 39% of its kinetic energy on Co, 35% on Si and 26% on Ni. Co moves furthest.", "The spectrum has no gap wider than 6 cm⁻¹."]}, "run_times": {"this_property": ["r²SCAN single point (6 atoms, 1,200 k-points): 9 s on 4 vCPUs (AMD EPYC).", "r²SCAN single point, 24 runs: from 14 s (6 atoms, 1,200 k-points) to 58 s (24 atoms, 300 k-points) on 16 vCPUs (AMD EPYC), summing to 13 min.", "phonopy, phonon spectrum and thermal properties from given force constants (6 atoms): 1 s on 4 vCPUs (AMD EPYC).", "phonopy, phonon density of states from given force constants (6 atoms): 2 s on 4 vCPUs (AMD EPYC).", "phonopy, phonon dispersion from given force constants (6 atoms): 1 s on 4 vCPUs (AMD EPYC).", "Together these used 3.4 vCPU-hours."]}}